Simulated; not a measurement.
{"material": "amorphous Bi₃₅La₅Te₆₀ oxide", "family": "optical oxide films and glasses", "design": {"base": "Te", "second": "La", "second_percent": 5, "third": "Bi", "third_percent": 35, "fourth": null, "fourth_percent": 0}, "nominal_atomic_percent": {"Bi": 12.5, "La": 1.79, "O": 64.29, "Te": 21.43}, "method": "One cell of this glass, which learned potentials quenched from the melt and DFT then relaxed. One cell's values scatter about the glass's. Springs kept the hot anions from pairing. So fast a quench leaves more disorder than a real glass has, and the composition may really crystallise or unmix. VASP then calculated the cells in r²SCAN+rVV10 at one k-point, without spin. A cell counts as relaxed if no force is over 0.15 eV/Å. A learned potential proposes how the ions follow a strain or a field, and directions in which it slides are pinned. That can leave one cell's modulus a fifth too high. The moduli are Voigt's averages, an upper bound. Neighbours are counted within 1.32 times the cation's usual distance to its three nearest anions, and their means are over the cations. The mean bond length averages each kind of bond's median. The formation energy is from the elements' crystals and molecules, whose runs had their own cutoff and k-meshes, with no correction. ε∞ and the Born charges are plain r²SCAN's. ε∞ and the Born charges are from our DFT code, by perturbation theory on a 3×3×3 mesh, and the ions' part of κ from its r²SCAN+rVV10 forces at one k-point. For the charges and the ions' part, our DFT code first relaxed each cell's atoms and volume again, in r²SCAN+rVV10. ε∞, the other values and any relaxed structure shown are of the cells as VASP had relaxed them. The spectrum is VASP's r²SCAN+U, with a U of 3 eV on La's 4f shell, in Dudarev's form. It is of independent electrons on a 2×2×2 mesh, with the empty bands raised by HSE06's shift from r²SCAN+U's levels. Tauc's line is fitted where α is 30,000 to 200,000 per cm, and no gap is given where it ends well below the cells' lowest transitions. The index is at 633 nm, from our DFT code's ε∞, with that spectrum's dispersion.", "check_against_measurements": {"summary": "Against measurements on dense films and bulk glasses of oxides and oxynitrides, this method's mean error, and its root-mean-square error in a change, were: density 1% low and 5% (45 cases); Young's modulus 18% low and 21% (29 cases); index 1% high and 3% (34 cases); dielectric constant κ 3% low and 37% (76 cases); Tauc gap 13% low and 23% (31 cases, and 1 with no value). Over amorphous materials of all sorts, they were 1% high and 2% for 50 bond lengths, and 1% high and 13% for 53 coordination numbers. No formation energy or thermal conductivity was compared. Those cases had ε∞, the Born charges and the forces from VASP, so the index and κ with our DFT code's haven't been compared with measurements. Those cases had no U on La, so the Tauc gap and the index with it haven't been compared with measurements.", "properties": {"density": {"bar": "met", "least_change_taken_as_resolved": "12%"}, "Young's modulus": {"bar": "missed, with an error in a change of 21% (23% among films), against a bar of 11% and 64% for predicting no change", "least_change_taken_as_resolved": "26%"}, "refractive index": {"bar": "missed, with an error in a change of 4.1% among films, against a bar of 3.5% and 19% for predicting no change", "least_change_taken_as_resolved": "7%"}, "dielectric constant κ": {"bar": "missed, with an error in a change of 37% (45% among films), against a bar of 15% and 90% for predicting no change", "least_change_taken_as_resolved": "57%"}, "Tauc gap": {"bar": "missed, with an error in a change of 23%, against a bar of 9% and 39% for predicting no change", "least_change_taken_as_resolved": "26%"}, "mean bond length": {"bar": "missed, with an error in a change of 2.7% among films, against a bar of 2% and 22% for predicting no change", "least_change_taken_as_resolved": "4%"}, "mean coordination number": {"bar": "missed, with an error in a change of 13% (15% among films), against a bar of 10% and 69% for predicting no change", "least_change_taken_as_resolved": "17%"}}}, "atoms_in_the_cell": {"Bi": 13, "La": 1, "O": 65, "Te": 22}, "density_g_per_cm3": 6.557, "youngs_modulus_gpa": null, "mean_coordination": 4.389, "mean_bond_length_angstrom": 2.132, "formation_energy_ev_per_atom": -1.257, "static_dielectric_constant": 25.774, "refractive_index": 2.247, "tauc_gap_ev": 3.293, "bulk_modulus_gpa": null, "shear_modulus_gpa": null, "electronic_dielectric_constant": 4.731, "hse06_gap_between_levels_at_gamma_ev": 3.412, "failures": [], "structure_from_the_learned_potential": {"cubic_cell_side_angstrom": 11.923, "positions_angstrom": {"Bi": [[1.124, 11.476, 2.751], [10.699, 5.44, 8.435], [8.976, 1.883, 6.662], [7.321, 10.352, 0.898], [10.299, 8.759, 7.761], [6.304, 8.05, 3.295], [11.762, 5.822, 1.669], [0.489, 2.434, 8.451], [0.643, 11.399, 6.518], [5.289, 4.118, 4.677], [2.591, 2.458, 0.76], [8.058, 7.527, 10.525], [9.459, 0.811, 2.894]], "La": [[4.725, 5.841, 11.721]], "O": [[0.696, 7.452, 2.789], [11.848, 5.046, 10.351], [2.645, 10.521, 6.34], [4.632, 1.547, 1.405], [0.682, 6.512, 7.662], [0.333, 2.355, 0.73], [9.732, 6.43, 0.877], [9.836, 6.796, 6.654], [10.241, 7.378, 3.902], [4.996, 4.35, 1.589], [10.616, 2.304, 10.27], [0.05, 9.815, 4.034], [2.356, 2.792, 10.023], [10.914, 10.168, 9.265], [2.225, 5.323, 0.027], [5.92, 10.53, 8.441], [7.42, 0.714, 2.203], [2.121, 1.652, 2.821], [0.69, 0.478, 4.682], [6.357, 2.823, 3.344], [5.374, 5.557, 7.003], [3.291, 3.789, 4.163], [8.062, 4.008, 6.634], [9.255, 2.575, 4.456], [8.317, 2.676, 8.878], [2.969, 10.458, 3.353], [3.599, 5.387, 9.295], [3.473, 1.089, 4.999], [1.865, 3.923, 7.24], [0.591, 0.4, 9.964], [4.957, 3.543, 10.742], [5.494, 2.507, 6.102], [5.514, 11.532, 5.909], [7.48, 8.429, 1.693], [7.87, 8.17, 5.071], [7.474, 6.08, 3.006], [5.899, 11.674, 10.803], [10.888, 2.848, 6.509], [9.317, 10.595, 2.082], [6.261, 10.334, 3.225], [5.932, 6.791, 9.531], [5.67, 8.289, 6.873], [8.171, 8.784, 8.265], [8.341, 11.855, 9.143], [10.704, 0.718, 8.108], [7.154, 6.069, 0.095], [0.017, 3.054, 3.626], [5.93, 1.478, 8.525], [4.422, 10.119, 0.394], [2.223, 0.335, 0.44], [8.011, 0.169, 4.685], [9.99, 4.712, 2.82], [9.19, 9.415, 11.645], [0.318, 7.314, 0.104], [3.319, 11.553, 9.793], [6.56, 9.096, 10.965], [9.475, 1.756, 0.866], [2.385, 8.092, 4.889], [0.739, 5.512, 5.029], [4.491, 7.569, 1.746], [3.271, 7.856, 11.24], [8.454, 5.463, 9.081], [1.629, 1.093, 7.297], [11.71, 10.596, 0.638], [10.463, 7.36, 9.265]], "Te": [[10.45, 9.326, 1.165], [10.389, 11.89, 9.859], [0.215, 7.992, 4.529], [1.954, 2.372, 4.602], [8.891, 6.586, 5.012], [10.624, 3.92, 4.627], [10.648, 3.012, 0.073], [1.893, 5.652, 6.491], [4.447, 0.991, 6.666], [6.324, 0.233, 3.83], [3.238, 8.75, 0.982], [6.924, 9.693, 7.092], [7.086, 1.148, 9.931], [5.024, 10.075, 10.219], [3.512, 9.598, 4.951], [1.818, 11.187, 10.852], [3.896, 3.454, 9.188], [7.257, 4.207, 8.336], [6.034, 2.764, 1.443], [8.337, 5.285, 1.502], [1.29, 6.379, 10.677], [4.699, 6.879, 8.112]]}}, "structure_relaxed_by_dft": {"cubic_cell_side_angstrom": 11.929, "positions_angstrom": {"Bi": [[1.158, 11.501, 2.706], [10.671, 5.423, 8.44], [8.981, 1.911, 6.662], [7.343, 10.372, 0.89], [10.295, 8.745, 7.764], [6.316, 8.052, 3.29], [11.774, 5.814, 1.64], [0.492, 2.417, 8.449], [0.621, 11.4, 6.475], [5.312, 4.097, 4.69], [2.591, 2.479, 0.722], [8.059, 7.53, 10.517], [9.485, 0.815, 2.909]], "La": [[4.736, 5.846, 11.732]], "O": [[0.66, 7.453, 2.787], [11.846, 5.053, 10.36], [2.609, 10.492, 6.299], [4.623, 1.562, 1.395], [0.642, 6.489, 7.657], [0.328, 2.354, 0.715], [9.738, 6.441, 0.872], [9.783, 6.779, 6.684], [10.212, 7.45, 3.967], [4.983, 4.344, 1.578], [10.605, 2.294, 10.281], [0.055, 9.828, 4.055], [2.336, 2.799, 10.052], [10.94, 10.181, 9.246], [2.226, 5.324, 11.922], [5.99, 10.572, 8.466], [7.436, 0.696, 2.212], [2.134, 1.677, 2.822], [0.655, 0.507, 4.641], [6.35, 2.816, 3.315], [5.46, 5.564, 7.037], [3.282, 3.8, 4.233], [8.028, 4.014, 6.65], [9.273, 2.6, 4.452], [8.325, 2.689, 8.878], [2.98, 10.432, 3.328], [3.641, 5.359, 9.308], [3.454, 1.083, 5.008], [1.887, 3.931, 7.29], [0.611, 0.395, 9.944], [4.921, 3.502, 10.789], [5.501, 2.472, 6.105], [5.491, 11.516, 5.902], [7.521, 8.435, 1.691], [7.829, 8.133, 5.098], [7.469, 6.093, 2.987], [5.916, 11.676, 10.813], [10.908, 2.882, 6.516], [9.352, 10.602, 2.075], [6.272, 10.345, 3.208], [5.925, 6.823, 9.564], [5.654, 8.326, 6.959], [8.172, 8.799, 8.277], [8.366, 11.862, 9.173], [10.704, 0.715, 8.11], [7.167, 6.05, 0.098], [0.007, 3.081, 3.615], [5.956, 1.48, 8.553], [4.412, 10.115, 0.356], [2.214, 0.341, 0.42], [8.018, 0.177, 4.695], [10.003, 4.773, 2.835], [9.214, 9.444, 11.645], [0.347, 7.321, 0.081], [3.344, 11.588, 9.816], [6.579, 9.124, 10.97], [9.488, 1.77, 0.884], [2.373, 8.086, 4.849], [0.706, 5.443, 5.071], [4.488, 7.602, 1.745], [3.277, 7.845, 11.248], [8.421, 5.463, 9.092], [1.639, 1.091, 7.261], [11.75, 10.572, 0.682], [10.448, 7.358, 9.291]], "Te": [[10.455, 9.322, 1.164], [10.403, 11.89, 9.854], [0.203, 8.009, 4.521], [1.945, 2.371, 4.599], [8.884, 6.576, 5.023], [10.639, 3.947, 4.624], [10.652, 3.01, 0.066], [1.874, 5.64, 6.507], [4.438, 0.97, 6.66], [6.344, 0.226, 3.823], [3.232, 8.757, 0.963], [6.932, 9.71, 7.107], [7.101, 1.139, 9.949], [5.05, 10.083, 10.212], [3.507, 9.578, 4.93], [1.836, 11.2, 10.835], [3.888, 3.428, 9.222], [7.238, 4.192, 8.357], [6.023, 2.768, 1.421], [8.349, 5.298, 1.505], [1.288, 6.376, 10.657], [4.718, 6.866, 8.125]]}}, "notes_on_the_results": {"why_null": "Values of youngs_modulus_gpa, bulk_modulus_gpa and shear_modulus_gpa that aren't known to be sound are left out."}, "run_times": ["r²SCAN response to a field in our DFT code, 8 runs (98 to 101 atoms): 36 to 52 s each on one H100.", "r²SCAN+rVV10 relaxation in our DFT code, 4 runs (98 to 101 atoms): 78 to 191 s each on 8 vCPUs (AMD EPYC, Intel Xeon).", "r²SCAN+rVV10 force constants in our DFT code, along moves proposed by the learned potential PET-MAD-S 1.6, 4 runs (98 to 101 atoms): 178 to 344 s each on 8 vCPUs (AMD EPYC, Intel Xeon)."]}